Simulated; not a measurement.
{"formula": "Na2HgNiF7", "space_group": "Imma", "property": "magnetic ground state among collinear orders", "method": {"name": "r²SCAN+U (U = 2.4 eV on Ni)", "program": "dft", "known_error": "On oxides and halides with a U in our tests, it told rightly whether a magnet has a net moment or is an antiferromagnet in 158 of 184, missed measured ordered moments by 0.3 μB on average, and gave an order to 10 of 11 that really have none. Its competing phases and elements may have used any of our builds. Put on one zero, their energies agreed within 0.13 meV per atom in nine of ten, but about one magnetic run in fifty ended in another state."}, "notes": ["The moments are spins alone, and a site's is that within a sphere whose radius is about 0.4 of its atom's shortest bond.", "The values with spin–orbit coupling rest on a further run, with no atom moved and the spins started along c. All the others leave it out.", "In our tests on five chlorides and bromides, the gap in r²SCAN with a U was up to 1.5 eV too narrow. We have tested no fluoride, whose gap may be several eV too narrow."], "caution": "Some of these results are doubtful; see the notes after them.", "structure": {"cell": {"a": 7.795, "b": 10.398, "c": 7.092}, "sites": [["Na", "4a", 0, 0, 0], ["Na", "4c", 0.25, 0.25, 0.25], ["Hg", "4b", 0, 0, 0.5], ["Ni", "4d", 0.25, 0.25, 0.75], ["F", "4e", 0, 0.25, 0.6942], ["F", "8h", 0, 0.1154, 0.2658], ["F", "16j", 0.2245, 0.1284, 0.9312]], "relaxed_in": "r²SCAN+U (U = 2.4 eV on Ni)", "starting_structure": "a guess, made by putting other elements into another crystal's structure, and relaxing or resizing it with learned potentials"}, "values": {"magnetic_order": "antiferromagnetic", "kind_of_order_is_decided_in_this_method": true, "net_moment_μB_per_formula_unit": 0.0, "site_moments_μB": {"Ni": [0.91, -0.91]}, "with_spin_orbit": {"sizes_of_spin_moments_μB": {"Ni": 0.91}}, "without_it_on_the_same_k_points": {"sizes_of_spin_moments_μB": {"Ni": 0.91}}, "list_of_orders": [{"order": "the ground state's order (spins opposed in all of the Ni–Ni pairs at 3.89 Å, none at 6.30 Å and none at 7.09 Å)", "energy_meV_per_magnetic_atom": -51}, {"order": "spins opposed in all of the Ni–Ni pairs at 3.89 Å, half at 6.30 Å and all at 7.09 Å", "energy_meV_per_magnetic_atom": -51}, {"order": "spins opposed in all of the Ni–Ni pairs at 3.89 Å, all at 6.30 Å and none at 7.09 Å", "energy_meV_per_magnetic_atom": -50}, {"order": "spins opposed in half of the Ni–Ni pairs at 3.89 Å, half at 6.30 Å and all at 7.09 Å", "energy_meV_per_magnetic_atom": -26}, {"order": "parallel spins", "energy_meV_per_magnetic_atom": 0}]}, "ground_state": {"method": "r²SCAN+U", "program": "dft", "energy_above_hull_meV_per_atom": 0}, "notes_on_the_results": {"notes": ["By their coarse meshes of k-points, the list's energies can be several meV off.", "Spins are opposed in all of the Ni–Ni pairs at 3.90 Å. The spins form alternating (100) layers, 3.9 Å apart. The pairs that F bridges at over 140° are Ni–F–Ni at 3.90 Å (157°), all opposed.", "This is the lowest state found from ten collinear starts. The list's distances and energies, per Ni, are from rougher runs with fewer k-points, on the structure relaxed from parallel spins. With the two compared states relaxed and with the full k-points, this state lies 55 meV per Ni below parallel spins. The list leaves out further states, from −26 up.", "The electrons with a U may settle in several states, and this is the lowest that a search found in this cell. A run that starts from free atoms' orbitals, with high parallel spins, ends instead in another insulating state with moments of 2.2 μB. That lies 28 meV per atom above the lowest state that a search of the orbitals finds, with both on a starting guess that a learned potential had relaxed and DFT hadn't."]}}